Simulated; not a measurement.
{"formula": "Fe2Ti3P6O24Te", "space_group": "P1", "property": "band gap and magnetic moments under pressure", "method": {"name": "r²SCAN+U (U = 2.5 eV on Fe and 1.4 eV on Ti), from cells of slightly less and more volume with the shape and atoms relaxed, at 0 K", "program": "dft", "known_error": "In our tests of r²SCAN on nine mostly stiff crystals without moments, the gap's dE/d ln V was on average 1.0 eV from the measured one and its dE/dP 7 meV per GPa, though a soft crystal's error per GPa can be many times that, and those tests say nothing of a magnet's slopes."}, "notes": ["The slopes leave out spin–orbit coupling, which can change them.", "The remaining notes are on the crystal's structure and ground state.", "In our tests on oxides, the gap in r²SCAN with a U missed measured ones by 0.5 eV on average, and was about as often too wide as too narrow.", "r²SCAN+U can choose the wrong magnetic order, or give one to a crystal that really has none.", "With a U, an order of the d orbitals can distort a crystal far more than it really does."], "caution": "Some of these results are doubtful; see the notes after them.", "structure": {"cell": {"a": 8.452, "b": 8.508, "c": 8.532, "alpha": 61.63, "beta": 61.89, "gamma": 61.89}, "sites": [["Fe", "1a", 0, 0, 0], ["Fe", "1a", 0.4969, 0.504, 0.4969], ["Ti", "1a", 0.1396, 0.1406, 0.1373], ["Ti", "1a", 0.3479, 0.3474, 0.352], ["Ti", "1a", 0.6446, 0.6477, 0.6439], ["P", "1a", 0.0628, 0.447, 0.7421], ["P", "1a", 0.2418, 0.9478, 0.5429], ["P", "1a", 0.4429, 0.7433, 0.0639], ["P", "1a", 0.5413, 0.2457, 0.9499], ["P", "1a", 0.7423, 0.0595, 0.4414], ["P", "1a", 0.944, 0.5374, 0.249], ["O", "1a", 0.0564, 0.2587, 0.9021], ["O", "1a", 0.0647, 0.589, 0.8041], ["O", "1a", 0.0762, 0.9395, 0.7392], ["O", "1a", 0.1083, 0.4882, 0.3125], ["O", "1a", 0.1797, 0.9816, 0.3877], ["O", "1a", 0.2512, 0.9019, 0.0561], ["O", "1a", 0.257, 0.414, 0.5858], ["O", "1a", 0.2996, 0.113, 0.5018], ["O", "1a", 0.389, 0.1823, 0.9754], ["O", "1a", 0.3995, 0.7586, 0.5717], ["O", "1a", 0.4051, 0.5824, 0.2523], ["O", "1a", 0.4888, 0.3024, 0.1189], ["O", "1a", 0.5258, 0.6789, 0.8962], ["O", "1a", 0.5696, 0.4063, 0.7636], ["O", "1a", 0.5763, 0.8057, 0.0788], ["O", "1a", 0.5832, 0.2515, 0.4123], ["O", "1a", 0.6732, 0.8975, 0.5033], ["O", "1a", 0.7383, 0.0819, 0.9451], ["O", "1a", 0.7527, 0.5642, 0.4057], ["O", "1a", 0.8055, 0.0513, 0.5868], ["O", "1a", 0.9001, 0.5208, 0.6709], ["O", "1a", 0.9012, 0.0623, 0.2516], ["O", "1a", 0.9415, 0.7334, 0.0847], ["O", "1a", 0.9756, 0.3871, 0.1818], ["Te", "1a", 0.8466, 0.8423, 0.8527]], "relaxed_in": "r²SCAN+U (U = 2.5 eV on Fe and 1.4 eV on Ti)", "starting_structure": "a calculated one from the Materials Project"}, "values": {"gap_slope_with_pressure_meV_per_GPa": null, "gap_slope_with_log_volume_eV": null, "least_direct_gap_slope_with_log_volume_eV": null, "log_moment_slope_with_log_volume": 0.04, "hydrostatic_bulk_modulus_GPa": 90.8}, "ground_state": {"method": "r²SCAN+U", "program": "dft", "energy_above_hull_meV_per_atom": 89, "band_gap_eV": 0.76, "band_gap_with_spin_orbit_eV": 0.76, "magnetic_order": "ferrimagnetic", "kind_of_order_is_decided_in_this_method": false}, "notes_on_the_results": {"notes": ["With 2% less and more volume (steps of 0.02 in ln V), and the shape and atoms relaxed, in the same magnetic order, the pressure changes by +1.98 and −1.65 GPa, which is a bulk modulus of 90.8 GPa. Each 1% of volume changes a by 0.40%, b by 0.48% and c by 0.46%, and the angles too.", "The r²SCAN+U gap changes by −34 meV when squeezed and by +58 meV when stretched. Those make no single slope. The squeezed side alone gives a dE/d ln V of 1.68 eV and the stretched side 2.88, and neither counts as a result.", "The least direct gap changes by −37 meV when squeezed and by +67 meV when stretched. Those make no single slope. The squeezed side alone gives a dE/d ln V of 1.83 eV and the stretched side 3.34, and neither counts as a result.", "The integral of the spin density's size, which is 0.28 μB per atom, changes by −0.08% when squeezed and by +0.07% when stretched, so d ln m/d ln V is 0.04. The net moment doesn't change.", "Its elastic constants didn't settle whether the structure is mechanically stable, and these results are for it with its symmetry kept.", "The remaining notes are on the crystal's structure and ground state.", "The crystal's relaxation moved far from the starting structure.", "The crystal's relaxation began in space group R3 with 36 atoms in the primitive cell, and didn't keep that symmetry.", "The magnetic order is undecided, since the lowest states are too close to rank with confidence."]}, "run_times": {"this_property": ["r²SCAN+U relaxation in a fixed cell, 11 runs (36 atoms, 108 k-points, spin-polarised): from 2.5 min (1 step) to 43 min (8 steps) on 16 vCPUs, summing to 3.6 h.", "r²SCAN+U single point with band energies, 3 runs (36 atoms, 108 k-points, spin-polarised): from 2.6 min to 4.3 min (both of those: bands at 53 k-points) on 16 vCPUs, summing to 11 min.", "Together these used 61 vCPU-hours."]}}